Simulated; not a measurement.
{"formula": "AgGaTe2", "space_group": "I-42d", "property": "the optical frequencies, with the atoms that move in each", "method": {"name": "lattice dynamics at Γ, starting from the crystal as relaxed in r²SCAN+D3", "program": "our DFT code", "run_in": "r²SCAN+D3", "as_run": ["Our DFT code calculated the vibrations at Γ by perturbation theory in r²SCAN+D3, for the relaxed crystal."], "in_general": "The harmonic frequencies at the zone centre of the primitive cell are calculated in the ground state's own method and magnetic order, for a metal or an insulator. They leave out the longitudinal shift, anharmonicity and the rest of the zone, so they can't show that a crystal is stable. Against 15 or more crystals' measurements, r²SCAN's and HSE06's highest frequency was typically 2 or 3% off, more if soft. Our DFT code gives the force constants, or VASP the forces on displaced atoms, from which our own scripts take them. The scripts impose the crystal's symmetry and the acoustic sum rule, and find the modes."}, "notes": ["Our DFT code calculated the vibrations at Γ by perturbation theory in r²SCAN+D3, for the relaxed crystal."], "values": {"lowest_optical_vibration_at_Γ_in_cm⁻¹": 28, "highest_vibration_at_Γ_without_the_longitudinal_shift_in_cm⁻¹": 206}, "structure": {"cell": {"a": 6.326, "c": 12.046}, "sites": [["Ag", "4a", 0, 0, 0], ["Ga", "4b", 0, 0, 0.5], ["Te", "8d", 0.2689, 0.25, 0.125]], "relaxed_in": "r²SCAN+D3", "starting_structure": "a measured one from the Crystallography Open Database"}, "notes_on_the_results": {"notes": ["Optical vibrations at Γ in cm⁻¹, each with the element that has the largest share of its kinetic energy: 28 (×2, 54% Ag), 53 (41% Ag), 57 (65% Ag), 66 (×2, 49% Te), 116 (×2, 61% Ag), 125 (100% Te), 130 (100% Te), 131 (50% Te), 135 (62% Te), 139 (×2, 58% Te), 144 (100% Te), 199 (×2, 60% Ga), 199 (56% Ga), 204 (76% Ga), 206 (×2, 76% Ga). In a polar crystal these are the transverse frequencies.", "Each element's frequency in cm⁻¹, if one of its atoms moved in every primitive cell, all in step, with the other atoms held, as a root mean square over sites and directions: Ag 92, Ga 171 and Te 126. The root mean square of all the frequencies at Γ, with the three acoustic ones as zero, is 132 cm⁻¹."]}, "run_times": {"this_calculation": ["Our DFT code, r²SCAN+D3 DFPT Γ-point phonons with their ground state, 2 runs (8 atoms): 2.0 min (5×5×5 k-mesh) and 6.5 min (392 k-points) on 16 vCPUs (AMD EPYC)."]}}